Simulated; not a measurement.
{"formula": "NpHfN2Te", "space_group": "P2_1/m", "property": "Bader charges", "method": {"name": "r²SCAN, with Bader's analysis of the density", "program": "our DFT code", "known_error": "In our tests on over 100 crystals, our DFT code's and VASP's mean charges of an element differed by 0.01 e in the median, and by about 0.3 e at most, in perchlorates, where our DFT code's match a calculation with all the electrons."}, "notes": ["Sites are numbered by element in the order of the structure's list, and are given only where an element's atoms differ by 0.05 e or more.", "A Bader charge is not an oxidation state: in a salt it's usually smaller, and in an alloy it also counts how the atoms share the space.", "Our own script averages the atoms' charges, and gives any maximum of the density on a bond between two like atoms of a non-metal or metalloid to those atoms.", "The values leave out spin–orbit coupling.", "The remaining notes are on the crystal's structure and ground state.", "A partly filled 5f shell has several states in r²SCAN, and a calculation can end in one that is up to 0.1 eV per atom above the lowest, with another gap and another ranking of the magnetic orders.", "The ground state's moments on neptunium are the spins alone, without the orbital moments that spin–orbit coupling brings. The real moments on neptunium, and their order, may be quite different, or they may vanish.", "r²SCAN puts the filled 5f levels of neptunium too high and the empty ones too low, so the real gap may be much wider than r²SCAN's.", "r²SCAN can choose the wrong magnetic order, or give one to a crystal that really has none."], "caution": "The crystal's structure or ground state is in some doubt; see the notes after the results.", "values": {"mean_charges_e": {"Np": 2.08, "Hf": 2.31, "N": -1.63, "Te": -1.12}, "charges_of_unlike_sites_e": {"N1": -1.58, "N2": -1.69}, "mean_basin_volumes_Å3": {"Np": 19.0, "Hf": 12.6, "N": 13.4, "Te": 39.3}}, "structure": {"cell": {"a": 6.811, "b": 4.025, "c": 7.537, "beta": 109.03}, "sites": [["Np", "2e", 0.1746, 0.25, 0.4296], ["Hf", "2e", 0.1354, 0.25, 0.9149], ["N", "2e", 0.9762, 0.25, 0.62], ["N", "2e", 0.9854, 0.25, 0.1158], ["Te", "2e", 0.5364, 0.25, 0.2339]], "relaxed_in": "r²SCAN", "starting_structure": "a calculated one from the Alexandria database"}, "ground_state": {"method": "r²SCAN", "program": "our DFT code", "energy_above_hull_meV_per_atom": 30, "magnetic_order": "antiferromagnetic"}, "notes_on_the_results": {"notes": ["The remaining notes are on the crystal's structure and ground state.", "In its magnetic order, a distortion strains the crystal by up to 0.4%, which is averaged out in the structure that is given.", "The ground state's band edges weren't searched for again with spin–orbit coupling, so its gap with that may be too wide."]}, "run_times": {"this_property": ["Our DFT code, r²SCAN single point with Bader charges (20 atoms, 120 k-points, spin-polarised): 3.7 min on 16 vCPUs (Intel Xeon)."]}}